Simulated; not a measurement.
{"formula": "Ti3Ta", "space_group": "Pmm2", "property": "magnetic ordering temperature, exchange couplings and magnons", "method": {"name": "r²SCAN linear response, with a classical Monte Carlo", "program": "The DFT code and UppASD 6.0.2"}, "notes": ["The spins are turned slightly, with all the electrons free to relax, and the energy is mapped on E = −Σ J e·e over pairs of unit vectors, so a positive J favours parallel spins.", "The model leaves out anisotropy, which can hold a collinear order against a small gain.", "The Curie–Weiss temperature is much rougher than an ordering temperature, and can have the wrong sign where couplings compete.", "A coupling's neighbours are the number of such pairs that an atom of its first site has, on average.", "An element's sites are numbered as they come in the structure.", "The values leave out spin–orbit coupling."], "caution": "Some of these results are doubtful; see the notes after them.", "structure": {"cell": {"a": 2.793, "b": 4.736, "c": 5.314}, "sites": [["Ti", "1a", 0, 0, 0], ["Ti", "1b", 0, 0.5, 0.2749], ["Ti", "1c", 0.5, 0, 0.5073], ["Ta", "1d", 0.5, 0.5, 0.7774]], "relaxed_in": "r²SCAN", "starting_structure": "a calculated one from the Alexandria database"}, "values": {"curie_temperature_K": null, "mean_field_temperature_K": null, "curie_weiss_temperature_K": -48, "model_keeps_the_order": false, "magnon_bandwidth_meV": null, "mean_spins_with_what_they_induce_μB": {"Ti1": 0.26, "Ti2": 0.52, "Ti3": 0.48}, "chief_couplings": [{"pair": "Ti1–Ti2", "distance_Å": 2.78, "neighbours": 2, "spins": "parallel", "J_meV": -0.46}, {"pair": "Ti1–Ti2", "distance_Å": 3.94, "neighbours": 4, "spins": "parallel", "J_meV": -1.2}, {"pair": "Ti1–Ti1", "distance_Å": 2.79, "neighbours": 2, "spins": "parallel", "J_meV": 2.9}, {"pair": "Ti2–Ti2", "distance_Å": 2.79, "neighbours": 2, "spins": "parallel", "J_meV": 8.0}, {"pair": "Ti3–Ti3", "distance_Å": 2.79, "neighbours": 2, "spins": "parallel", "J_meV": 4.0}, {"pair": "Ti3–Ti3", "distance_Å": 4.74, "neighbours": 2, "spins": "parallel", "J_meV": 5.0}, {"pair": "Ti1–Ti3", "distance_Å": 2.97, "neighbours": 2, "spins": "opposed", "J_meV": -4.1}, {"pair": "Ti1–Ti3", "distance_Å": 3.04, "neighbours": 2, "spins": "opposed", "J_meV": -3.6}, {"pair": "Ti2–Ti3", "distance_Å": 3.01, "neighbours": 4, "spins": "opposed", "J_meV": -5.3}]}, "ground_state": {"method": "r²SCAN", "program": "dft", "energy_above_hull_meV_per_atom": 80, "magnetic_order": "ferrimagnetic", "kind_of_order_is_decided_in_this_method": false}, "notes_on_the_results": {"notes": ["In this calculation it is a metal.", "All of one atom's couplings add up to: Ti1 +11.7, Ti2 +38.6, Ti3 +43.6 meV. In such a sum each counts as positive where it favours this order. The model fades them out between 12 and 24 Å, and each sum is of the faded ones, though the chief couplings are given whole. In the model, parallel spins lie 23 meV per spin above this order, with the structure held.", "Cooled in UppASD, the model ends in a spiral or canted state, 3.0 meV per spin below this order. That gain is 16.2% of the cooled state's energy. In that state the Ti1–Ti3 pairs at 3.04 Å that are opposed in this order have a mean cosine of +0.27, and the Ti1–Ti2 pairs at 3.94 Å that are parallel in this order have a mean cosine of −0.58.", "In a classical Monte Carlo (UppASD) the cooled state orders at 112 K, against 171 K in mean field. Since that state isn't the collinear order that was calculated, neither of its temperatures is given as a value. Couplings from small turns may not hold so far from the calculated order, so they suggest only that turning some spins would lower it. Moments this small change their size as they turn, which the model leaves out, so the temperatures may be wrong by a factor of two or more. In a ferrimagnet the Curie–Weiss temperature describes only the susceptibility far above the transition, and says little about the transition itself.", "The response is on a k-mesh of 1,372 points, with a smearing of 0.1 eV.", "A metal's distant couplings converge slowly. In our test on 142 metals of up to 16 atoms, by the force theorem, a k-mesh 1.5 times as fine, with the couplings faded out by 36 Å, changed the mean-field temperature by a median 1%. It changed those stiffnesses and magnon speeds that we would give as values by a median 3%, and one in ten by over 14%, and it reversed the order's stability against small turns in 9 of the metals.", "The remaining notes are on the crystal's structure and ground state.", "The magnetic order is undecided, since the lowest states are too close to rank with confidence. DFT often gives a metal weak moments that the real one lacks, so this one's may not be real."]}, "run_times": {"this_property": ["r²SCAN single point (4 atoms, 224 k-points, spin-polarised, light settings): 9 s on 4 vCPUs (Intel Xeon).", "r²SCAN single point with exchange couplings (4 atoms, 1,372 k-points, spin-polarised): 10 min on 16 vCPUs (Intel Xeon).", "UppASD, classical Heisenberg Monte Carlo temperature scan with the model's ground state (3 spins and 3,675 couplings per cell, supercells of some thousands of spins): 12 min on 4 vCPUs (Intel Xeon).", "Together these used 3.6 vCPU-hours."]}}